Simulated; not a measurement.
{"formula": "BaMgPF", "space_group": "P4/nmm", "property": "spin–orbit splittings at the band edges", "method": {"name": "r²SCAN with spin–orbit coupling", "program": "dft", "known_error": "In our tests on 11 semiconductors with no atom heavier than tellurium, r²SCAN's split-off energies were typically 5% under the measured ones (in Carrier and Wei, arXiv:cond-mat/0403409), while its gaps are usually too narrow, and its spin splittings have had only one test against measurement (Sakano et al., arXiv:1205.3005)."}, "notes": ["The bands, and so the gap, were made self-consistent with spin–orbit coupling, with no atom moved.", "The crystal has an inversion, which with time reversal keeps every level twofold, so no band's spins are split.", "The remaining notes are on the crystal's structure and ground state.", "The gap in r²SCAN is typically 20 to 30% too narrow, by our tests."], "structure": {"origin_choice": 2, "cell": {"a": 4.319, "c": 9.518}, "sites": [["Ba", "2c", 0.25, 0.25, 0.3404], ["Mg", "2a", 0.75, 0.25, 0], ["P", "2c", 0.25, 0.25, 0.8478], ["F", "2b", 0.75, 0.25, 0.5]], "relaxed_in": "r²SCAN", "starting_structure": "a calculated one, made by putting other elements into a structure from the Materials Project or the Crystallography Open Database and relaxing it with the learned potential PET-OMat"}, "values": {"r²SCAN_gap_without_the_coupling_eV": 2.14, "r²SCAN_gap_with_the_coupling_eV": 2.11, "valence_top_at": "Γ", "conduction_bottom_at": "Γ", "valence_spin_splitting_meV": 0, "valence_spin_splitting_coefficient_α_eV_Å": 0, "conduction_spin_splitting_meV": 0, "conduction_spin_splitting_coefficient_α_eV_Å": 0}, "ground_state": {"method": "r²SCAN", "program": "dft", "energy_above_hull_meV_per_atom": 0, "magnetic_order": "none"}, "notes_on_the_results": {"notes": ["Without the coupling, neither edge is a threefold level that lies clear of the other bands, so no split-off energy is given."]}, "run_times": {"this_property": ["r²SCAN+SOC single point with band energies (8 atoms, 64 k-points, with a search for the band edges over many further k-points): 9 s on 16 vCPUs (AMD EPYC)."]}}